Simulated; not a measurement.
{"formula": "Ti3Zn3N", "space_group": "Fd-3m", "property": "phonon-limited electrical resistivity", "method": {"name": "An attempt at harmonic phonons and their coupling to the electrons by linear response in r²SCAN, without spin–orbit coupling, and then at the Boltzmann equation, whose result our own script scales to the converged plasma energy", "program": "dft", "known_error": "In our tests it gave 0.35 to 1.6 times the measured resistivities of 37 compounds, and typically 0.85 times."}, "notes": ["The DFT code relaxed the crystal again in r²SCAN, where its volume is the same. Linear response gave its harmonic phonons and their coupling to the electrons, on a mesh that stands for a supercell 11 Å wide. The electrons' smearing of 0.4 eV, with which the phonons were calculated, can hide a weak charge-density wave. For the sums over the Fermi surface, the phonons and their coupling were interpolated onto a much denser mesh.", "Spin fluctuations are left out, and if they are strong here they would add to the resistivity."], "caution": "Some of these results are doubtful; see the notes after them.", "structure": {"origin_choice": 2, "cell": {"a": 11.4}, "sites": [["Ti", "48f", 0.4445, 0.125, 0.125], ["Zn", "16c", 0, 0, 0], ["Zn", "32e", 0.2089, 0.2089, 0.2089], ["N", "16d", 0.5, 0.5, 0.5]], "relaxed_in": "r²SCAN", "starting_structure": "a calculated one from the Materials Project"}, "values": {"resistivity_300K_microohm_cm": null}, "ground_state": {"method": "r²SCAN", "program": "dft", "energy_above_hull_meV_per_atom": 0, "magnetic_order": "antiferromagnetic", "kind_of_order_is_decided_in_this_method": false}, "notes_on_the_results": {"notes": ["No value is given. The ground state has moments, which a run in PBEsol didn't keep, and this calculation is of the crystal without them.", "The run's numbers follow all the same. They may be far off.", "By the Boltzmann equation, phonons give a perfect crystal 113 μΩ cm at 300 K.", "Carriers, in r²SCAN: a plasma energy of 2.11 eV, 0.70 states per eV per atom at the Fermi level, and a root mean square speed of 0.18 × 10⁶ m/s.", "Scattering: λ = 0.44, and λ_tr = 0.46 with each collision counted by how much it turns the current. Half of λ_tr comes from phonons under 25.3 meV. The lifetime, by Drude's formula, is 9.67 fs.", "In μΩ cm, the resistivity is 1207 λ_tr over the square of the plasma energy in eV, times 0.89 for how fully 300 K excites the phonons, and times 1.02 for the rest: the current favours the states that scatter least, and the bands change within kT of the Fermi level. With only the temperature and the phonons' excitation changed, as in Ziman's formula, it rises by 0.404% per K at 300 K, and falls to 11 μΩ cm at 77 K, where that formula errs high. Half of the resistivity at 77 K comes from phonons under 19.5 meV.", "The mean free path, weighted by the current, is 2.39 nm. That is so short that a real crystal's resistivity would begin to saturate, below this value. A square wire 8 nm wide along an edge of the cubic cell would have 142 μΩ cm, if its walls scatter every electron diffusely. Wires in other directions may differ: in our two tests on cubic metals, they gave up to 7% more in NiAl, and about twice as much in ReO₃.", "By Drude's formula, the resistivity is scaled from the plasma energy on the Fermi surface's mesh to the converged one. The mean free path isn't scaled, and its change with the mesh isn't given. With an eighth of the points on the mesh for the Fermi surface, the resistivity comes out 2% lower, and the wire's differs by under 1%. The full mesh's density of states is within 3% of the converged one. The phonons' own mesh wasn't refined. At q = (0.5, 0.5, 0.5) in the reciprocal axes of the cell that is given, where a distortion would double the primitive cell, the phonons are merely interpolated, so an instability there could be missed.", "The remaining notes are on the crystal's structure and ground state.", "The magnetic order is undecided, since the lowest states are too close to rank with confidence. DFT often gives a metal weak moments that the real one lacks, so this one's may not be real."]}, "run_times": {"this_property": ["r²SCAN single point, 2 runs (28 atoms): 15 s (3×3×3 k-mesh) and 31 s (6×6×6 k-mesh) on 4 vCPUs (AMD EPYC).", "r²SCAN relaxation (28 atoms, 5×5×5 k-mesh, 4 steps): 15 s on 16 vCPUs (AMD EPYC).", "r²SCAN DFPT electron–phonon coupling with its ground state, Boltzmann resistivity and Eliashberg equations (28 atoms, 108 k-points, 4-point q-mesh, 2,048-point fine k- and q-mesh): 12 h on 60 vCPUs (Intel Xeon).", "Together these used 731 vCPU-hours."]}}